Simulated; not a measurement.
{"formula": "La7Ir3", "space_group": "P6_3mc", "property": "plasma frequency and Fermi velocity", "method": {"name": "r²SCAN", "program": "The DFT code and BoltzTraP2 26.3.1", "known_error": "In our tests on 28 metals, its plasma frequencies missed the measured ones by 13% in the median and were mostly too high, most of all in the magnets Fe and FeSn, at 1.7 and 2.6 times the measured."}, "notes": ["BoltzTraP2 interpolated the bands from 231 irreducible k-points. The sums over the Fermi surface are at 300 K, without spin–orbit coupling. The plasma frequency is Drude's, unscreened. All electrons are taken to have one mean free path λ, which isn't calculated. Correlations that make electrons heavier are left out."], "structure": {"cell": {"a": 10.156, "c": 6.619}, "sites": [["La", "2b", "1/3", "2/3", 0], ["La", "6c", 0.1257, 0.8743, 0.246], ["La", "6c", 0.463, 0.537, 0.5488], ["Ir", "6c", 0.187, 0.813, 0.7822]], "relaxed_in": "r²SCAN", "starting_structure": "a calculated one from the Materials Project"}, "values": {"plasma_frequency_eV": 1.95, "rms_fermi_velocity_1e5_m_per_s": 2.1, "resistivity_times_mean_free_path_1e-16_ohm_m2": 29.1, "lowest_plasma_frequency_eV": 1.73, "highest_plasma_frequency_eV": 2.33, "resistivity_times_mean_free_path_along_best_axis_1e-16_ohm_m2": 21.0, "resistivity_times_mean_free_path_along_worst_axis_1e-16_ohm_m2": 36.1}, "ground_state": {"method": "r²SCAN", "program": "dft", "energy_above_hull_meV_per_atom": 0, "magnetic_order": "none"}, "notes_on_the_results": {"notes": ["The plasma frequency is 1.73 eV in the ab plane and 2.33 along c, with a root mean square of 1.95.", "The resistivity times λ is 36.1 × 10⁻¹⁶ Ω m² in the ab plane and 21.0 along c, with a harmonic mean of 29.1."]}, "run_times": {"this_property": ["r²SCAN single point with band energies, 7 runs (20 atoms, 96 k-points): from 28 s (bands at 20 k-points) to 3.4 min (bands at 320 k-points) on 16 vCPUs (AMD EPYC), summing to 14 min.", "BoltzTraP2, band interpolation and Boltzmann transport, 4 runs (20 atoms, 13 bands): from 3 s (20 irreducible k-points) to 3 s (231 irreducible k-points) on 4 vCPUs (AMD EPYC), summing to 12 s.", "Together these used 3.6 vCPU-hours."]}}